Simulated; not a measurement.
{"formula": "Hf2ZrSn", "space_group": "Cmcm", "property": "plasma frequency and Fermi velocity", "method": {"name": "r²SCAN", "program": "The DFT code and BoltzTraP2 26.3.1", "known_error": "In our tests on 28 metals, its plasma frequencies missed the measured ones by 13% in the median and were mostly too high, most of all in the magnets Fe and FeSn, at 1.7 and 2.6 times the measured."}, "notes": ["BoltzTraP2 interpolated the bands from 1341 irreducible k-points. The sums over the Fermi surface are at 300 K, without spin–orbit coupling. The plasma frequency is Drude's, unscreened. All electrons are taken to have one mean free path λ, which isn't calculated. Correlations that make electrons heavier are left out."], "structure": {"cell": {"a": 4.213, "b": 20.634, "c": 4.2}, "sites": [["Hf", "4c", 0, 0.0535, 0.25], ["Hf", "4c", 0, 0.4445, 0.25], ["Zr", "4c", 0, 0.6937, 0.25], ["Sn", "4c", 0, 0.836, 0.25]], "relaxed_in": "r²SCAN", "starting_structure": "a calculated one from the Alexandria database"}, "values": {"plasma_frequency_eV": 2.7, "rms_fermi_velocity_1e5_m_per_s": 3.65, "resistivity_times_mean_free_path_1e-16_ohm_m2": 26.0, "lowest_plasma_frequency_eV": 2.13, "highest_plasma_frequency_eV": 3.13, "resistivity_times_mean_free_path_along_best_axis_1e-16_ohm_m2": 19.1, "resistivity_times_mean_free_path_along_worst_axis_1e-16_ohm_m2": 44.6}, "ground_state": {"method": "r²SCAN", "program": "dft", "energy_above_hull_meV_per_atom": 8, "magnetic_order": "none"}, "notes_on_the_results": {"notes": ["The plasma frequency is 3.13 eV along c, 2.74 along a and 2.13 along b, with a root mean square of 2.70. On their own k-mesh, these sums have 0.48 states per eV and atom at the Fermi level.", "The resistivity times λ is 19.1 × 10⁻¹⁶ Ω m² along c, 24.5 along a and 44.6 along b, with a harmonic mean of 26.0."]}, "run_times": {"this_property": ["r²SCAN single point with band energies (8 atoms, 240 k-points, bands at 85 k-points): 24 s on 4 vCPUs (AMD EPYC).", "r²SCAN single point with band energies, 6 runs (8 atoms, 240 k-points): from 13 s (bands at 212 k-points) to 40 s (bands at 1,341 k-points) on 16 vCPUs (AMD EPYC), summing to 2.1 min.", "BoltzTraP2, band interpolation and Boltzmann transport, 4 runs (8 atoms): from 3 s (8 bands, 212 irreducible k-points) to 12 s (8 bands, 1,341 irreducible k-points) on 4 vCPUs (AMD EPYC), summing to 24 s.", "Together these used 37 vCPU-minutes."]}}